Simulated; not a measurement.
{"formula": "Sb4Te2S", "space_group": "R-3m", "property": "orbital make-up of the electronic states", "method": {"name": "r²SCAN+rVV10, with Löwdin's projections of the states", "program": "our DFT code", "known_error": "In our tests on 61 crystals, our DFT code and VASP agreed within 0.05 eV on a centre and 1 point on a share nine times in ten, but another choice of orbitals often changes a share by 10 to 60% of itself, and typically moves a centre by 0.1 eV, or by 0.3 for an early metal's d and 0.7 for a metal's p."}, "notes": ["Our DFT code projects the states on free atoms' orbitals, made orthogonal by Löwdin's method, and our own script averages over energy, so counts and shares are approximate.", "A shell's centre is the mean energy of the middle 80% of its filled states, over all its element's atoms, and its marks are the means around their 10% and 90% points. Its count includes its share of the bonds, so a formally empty shell has one too.", "Energies are from the Fermi level, and states are counted down to −17 eV. A shell may have gaps between its marks, so its centre is a mean and needn't be a level. Weight in a distant band can pull a mark far out, and the centre too.", "Densities of states are of both spins, and are converged to about 5%, except beside narrow peaks and in dips. Those at the Fermi level are averaged over about 0.1 eV, so beside a steep edge they take in its tail.", "The rest of the states lies in shells that aren't named, such as most elements' outer s, or in no orbital, as between the atoms.", "These states are calculated without spin–orbit coupling, which would split Sb 5p and Te 5p.", "The remaining notes are on the crystal's structure and ground state.", "The ground state's two gaps alone don't show whether spin–orbit coupling has inverted the bands."], "caution": "The crystal's structure or ground state is in some doubt; see the notes after the results.", "values": {"filled_shells": {"Sb 5s": {"electrons_per_atom": 1.9, "centre_eV": -9.34, "lower_mark_eV": -12.5, "upper_mark_eV": -3.2}, "Sb 5p": {"electrons_per_atom": 2.9, "centre_eV": -3.87, "lower_mark_eV": null, "upper_mark_eV": -1.5}, "Te 5s": {"electrons_per_atom": 1.9, "centre_eV": -11.82, "lower_mark_eV": -13.1, "upper_mark_eV": -7.5}, "Te 5p": {"electrons_per_atom": 4.2, "centre_eV": -3.36, "lower_mark_eV": -6.7, "upper_mark_eV": -1.5}, "S 3p": {"electrons_per_atom": 4.6, "centre_eV": -3.87, "lower_mark_eV": -7.2, "upper_mark_eV": -1.5}}, "states_at_the_fermi_level_per_eV_per_atom": 0.009, "mean_states_per_eV_per_atom_in_ranges_from_the_fermi_level": {"−1.5 to 0 eV": 0.29, "−0.3 to 0 eV": 0.024, "0 to 0.3 eV": 0.05, "0 to 1.5 eV": 0.54}, "shares_at_the_fermi_level_percent": {"Sb 5p": 59, "Te 5p": 20, "Sb 5s": 8, "Te 5s": 5, "S 3p": 2, "the rest": 6}, "states_at_the_fermi_level_per_eV_per_atom_of_its_element": {"Sb 5s": 0.001, "Sb 5p": 0.009, "Te 5s": 0.002, "Te 5p": 0.006, "S 3p": 0.001}}, "structure": {"cell": {"a": 4.193, "c": 41.945}, "sites": [["Sb", "6c", 0, 0, 0.1479], ["Sb", "6c", 0, 0, 0.2944], ["Te", "6c", 0, 0, 0.4135], ["S", "3a", 0, 0, 0]], "relaxed_in": "r²SCAN+rVV10", "starting_structure": "a calculated one, made by putting other elements into a structure from the Materials Project or the Crystallography Open Database and relaxing it with the learned potential PET-OMat"}, "ground_state": {"method": "r²SCAN+rVV10", "program": "our DFT code", "energy_above_hull_meV_per_atom": 15, "magnetic_order": "none"}, "notes_on_the_results": {"notes": ["Part of Sb 5p lies far down, among the s bands, which pull its lower mark down to −9.3 eV, so that isn't given as a value.", "Within 1.5 eV of the Fermi level the density of states, per eV and atom and averaged over about 0.1 eV, is highest (0.84) at +1.00 eV. Within 1.5 eV of the Fermi level it is lowest (0.004) at −0.05 eV.", "The remaining notes are on the crystal's structure and ground state.", "The ground state's bands, in r²SCAN+rVV10, touch or overlap only slightly, and that functional can close a real gap."]}, "run_times": {"this_property": ["Our DFT code, r²SCAN+rVV10 single point with density of states (7 atoms, 8×8×8 k-mesh, 18×18×18 k-mesh for the density of states): 31 s on 16 vCPUs (AMD EPYC)."]}}